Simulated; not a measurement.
{"formula": "C15H10ClFO3S", "space_group": "P-1", "property": "spin–orbit splittings at the band edges", "method": {"name": "r²SCAN with spin–orbit coupling", "program": "dft", "known_error": "In our tests on 11 semiconductors with no atom heavier than tellurium, r²SCAN's split-off energies were typically 5% under the measured ones (in Carrier and Wei, arXiv:cond-mat/0403409), while its gaps are usually too narrow, and its spin splittings have had only one test against measurement (Sakano et al., arXiv:1205.3005)."}, "notes": ["The bands, and so the gap, were made self-consistent with spin–orbit coupling, with no atom moved.", "The crystal has an inversion, which with time reversal keeps every level twofold, so no band's spins are split.", "Coordinates of k are in the reciprocal axes of the conventional cell.", "The remaining notes are on the crystal's structure and ground state.", "In a crystal of molecules, the gap in r²SCAN+rVV10 was typically 35 to 45% narrower than by G₀W₀ in our tests."], "structure": {"cell": {"a": 7.304, "b": 8.824, "c": 11.324, "alpha": 70.76, "beta": 79.05, "gamma": 69.35}, "sites": [["C", "2i", 0.0879, 0.3326, 0.3921], ["C", "2i", 0.1129, 0.3809, 0.2621], ["C", "2i", 0.1179, 0.1778, 0.9302], ["C", "2i", 0.1245, 0.1291, 0.8244], ["C", "2i", 0.1958, 0.3607, 0.4661], ["C", "2i", 0.2183, 0.0562, 0.0284], ["C", "2i", 0.2315, 0.9642, 0.8209], ["C", "2i", 0.2536, 0.4603, 0.2038], ["C", "2i", 0.3259, 0.8906, 0.0266], ["C", "2i", 0.3299, 0.9272, 0.2151], ["C", "2i", 0.3317, 0.4444, 0.4073], ["C", "2i", 0.3347, 0.8425, 0.9195], ["C", "2i", 0.3428, 0.9235, 0.3442], ["C", "2i", 0.3608, 0.4928, 0.2771], ["C", "2i", 0.3981, 0.8095, 0.1494], ["H", "2i", 0.0244, 0.3552, 0.209], ["H", "2i", 0.0375, 0.3046, 0.9357], ["H", "2i", 0.0446, 0.2182, 0.7454], ["H", "2i", 0.1737, 0.3202, 0.5673], ["H", "2i", 0.1948, 0.9611, 0.3901], ["H", "2i", 0.2805, 0.4952, 0.1024], ["H", "2i", 0.4147, 0.4708, 0.4631], ["H", "2i", 0.415, 1.0132, 0.3437], ["H", "2i", 0.4128, 0.7155, 0.914], ["H", "2i", 0.4248, 0.798, 0.3975], ["O", "2i", 0.2227, 0.0776, 0.1419], ["O", "2i", 0.3508, 0.418, 0.6964], ["O", "2i", 0.3645, 0.4582, 0.9024], ["S", "2i", 0.4639, 0.4013, 0.7941], ["Cl", "2i", 0.232, 0.9081, 0.6869], ["F", "2i", 0.0468, 0.7454, 0.5505]], "relaxed_in": "r²SCAN+rVV10", "starting_structure": "a measured one from the Crystallography Open Database"}, "values": {"r²SCAN_gap_without_the_coupling_eV": 3.5, "r²SCAN_gap_with_the_coupling_eV": 3.5, "valence_top_at": "zone-boundary point k = (0.5, 0, 0)", "conduction_bottom_at": "zone-boundary point k = (0.5, 0.5, 0)", "valence_spin_splitting_meV": 0, "valence_spin_splitting_coefficient_α_eV_Å": 0, "conduction_spin_splitting_meV": 0, "conduction_spin_splitting_coefficient_α_eV_Å": 0}, "ground_state": {"method": "r²SCAN+rVV10", "program": "dft", "energy_above_hull_meV_per_atom": 278, "magnetic_order": "none"}, "notes_on_the_results": {"notes": ["Without the coupling, neither edge is a threefold level that lies clear of the other bands, so no split-off energy is given."]}, "run_times": {"this_property": ["r²SCAN single point, 2 runs (62 atoms): 15 s (18 k-points) and 29 s (60 k-points) on 16 vCPUs (Intel Xeon).", "r²SCAN single point with band energies, 3 runs (62 atoms, 18 k-points): from 17 s (bands at 15 k-points) to 62 s (bands at 96 k-points) on 16 vCPUs (Intel Xeon), summing to 2.1 min.", "r²SCAN+SOC single point with band energies (62 atoms, 18 k-points, with a search for the band edges over many further k-points): 17 s on 16 vCPUs (AMD EPYC).", "Together these used 49 vCPU-minutes."]}}